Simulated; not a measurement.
{"formula": "In2Te5", "space_group": "I4/m", "property": "Raman spectrum", "method": {"name": "harmonic modes at Γ, from force constants by displacements in r²SCAN+rVV10, and Born charges and Raman tensors by perturbation theory in r²SCAN, with Placzek's formula for a powder's areas at 532 nm and 300 K, off resonance", "program": "The DFT code, with our own scripts for the modes, their symmetries and their areas", "known_error": "In our tests on 40 insulators, half of 110 measured Raman lines were met within 1.4%, and nine in ten within 7%; the line of largest area was the one that is measured strongest in 8 of 10 crystals (whose spectra we took from memory), and no efficiency was set against a measured one."}, "notes": ["Strongest means of largest area. Widths aren't calculated, and a narrow line may stand taller.", "Only a few kinds of bond are examined in naming a mode's motion, so it may also stretch others.", "The values leave out spin–orbit coupling.", "The remaining notes are on the crystal's structure and ground state.", "The gap in r²SCAN+rVV10 is typically 20 to 30% too narrow, by our tests."], "caution": "Some of these results are doubtful; see the notes after them.", "values": {"lines_allowed_by_symmetry": 7, "strongest_line_cm-1": 97, "strongest_line_percent_of_area": 49, "strongest_line_efficiency_1e-9_per_cm_per_sr": 42000, "total_efficiency_1e-9_per_cm_per_sr": 85000, "lines": [{"frequency_cm-1": 45, "symmetry": "Eg", "area_percent_of_strongest": null, "kinetic_energy_and_motion": "In 54%, Te 46%"}, {"frequency_cm-1": 84, "symmetry": "Bg", "area_percent_of_strongest": "<1", "kinetic_energy_and_motion": "Te 72%, In 28%"}, {"frequency_cm-1": 97, "symmetry": "Ag", "area_percent_of_strongest": 100, "kinetic_energy_and_motion": "Te 100%"}, {"frequency_cm-1": 103, "symmetry": "Bg", "area_percent_of_strongest": 19, "kinetic_energy_and_motion": "Te 85%, In 15%"}, {"frequency_cm-1": 130, "symmetry": "Ag", "area_percent_of_strongest": 51, "kinetic_energy_and_motion": "Te 100%"}, {"frequency_cm-1": 143, "symmetry": "Eg", "area_percent_of_strongest": 14, "kinetic_energy_and_motion": "Te 54%, In 46%; stretches In–Te"}, {"frequency_cm-1": 194, "symmetry": "Bg", "area_percent_of_strongest": 18, "kinetic_energy_and_motion": "In 57%, Te 43%; stretches In–Te"}], "optical_modes_by_where_symmetry_allows_them": {"Raman": "2Ag + 3Bg + 2Eg", "infrared": "2Au + 3Eu", "neither Raman nor infrared": "Bu"}, "mean_electronic_permittivity": 12.4}, "structure": {"cell": {"a": 8.105, "c": 7.352}, "sites": [["In", "4d", 0, 0.5, 0.25], ["Te", "2a", 0, 0, 0], ["Te", "8h", 0.1947, 0.3201, 0]], "relaxed_in": "r²SCAN+rVV10", "starting_structure": "a calculated one from the Alexandria database"}, "ground_state": {"method": "r²SCAN+rVV10", "program": "dft", "energy_above_hull_meV_per_atom": 0, "magnetic_order": "none"}, "notes_on_the_results": {"notes": ["Its lines under 50 cm⁻¹ aren't counted among the strongest, in the shares or in the efficiencies. They lie close to the laser's own line, and their areas go nearly as the inverse square of an unsure frequency. As calculated, and in percent of the strongest line above 50 cm⁻¹, the area is 29 at 45 cm⁻¹.", "In the vibration at 97 cm⁻¹, with the largest move of an atom taken as 0.1 Å, the first-order changes of length include +0.02 Å for In–Te (2.83 Å long) and +0.09 Å for Te–Te (3.04 Å long).", "For the three strongest lines above 50 cm⁻¹, the sites with at least 15% of the kinetic energy are: Te2 (100%) in the Ag line at 97 cm⁻¹; Te2 (100%) in the Ag line at 130 cm⁻¹; Te2 (85%) and In (15%) in the Bg line at 103 cm⁻¹. An element's sites are numbered in the structure's order.", "With a least direct gap of only 1.26 eV in r²SCAN+rVV10, the Raman strengths are rough, and in our test a gap of 1.2 eV gave ZnO the wrong strongest line. They grow fast as a gap narrows, so any error in the gap shows in them, and a laser of 2.33 eV that is near the real gap, or above it, gives other strengths, by resonance.", "A separate calculation of its harmonic spectrum, by frozen waves, found no imaginary mode at its own wavevectors."]}, "run_times": {"this_property": ["r²SCAN+rVV10 finite-difference Γ-point phonons with their ground state (7 atoms, 96 k-points): 31 s on 16 vCPUs (AMD EPYC).", "r²SCAN DFPT permittivity and Born charges with their ground state (7 atoms, 96 k-points, 7×7×7 k-mesh for the density and further k-points of its own for the field's response): 46 s on 16 vCPUs (AMD EPYC).", "r²SCAN DFPT Raman tensors and χ⁽²⁾ with their ground state (7 atoms, 4×4×4 k-mesh, 7×7×7 k-mesh for the density and further k-points of its own for the field's response): 7.0 min on 16 vCPUs (Intel Xeon).", "Together these used 2.2 vCPU-hours."]}}